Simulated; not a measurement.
{"formula": "Bi2WO6", "space_group": "Pca2_1", "property": "band gap under pressure", "method": {"name": "r²SCAN, from cells of slightly less and more volume with the shape and atoms relaxed, at 0 K", "program": "dft", "known_error": "In our tests of r²SCAN on nine mostly stiff crystals without moments, the gap's dE/d ln V was on average 1.0 eV from the measured one and its dE/dP 7 meV per GPa, though a soft crystal's error per GPa can be many times that."}, "notes": ["The slopes leave out spin–orbit coupling, which can change them."], "caution": "Some of these results are doubtful; see the notes after them.", "structure": {"cell": {"a": 5.48, "b": 16.569, "c": 5.5}, "sites": [["Bi", "4a", 0.0228, 0.0768, 0], ["Bi", "4a", 0.0242, 0.5768, 0.4917], ["W", "4a", -0.0042, 0.7503, 0.0297], ["O", "4a", 0.0701, 0.1422, 0.6092], ["O", "4a", 0.0755, 0.643, 0.0977], ["O", "4a", 0.2149, 0.7694, 0.7952], ["O", "4a", 0.2283, 0.2688, 0.8498], ["O", "4a", 0.2356, 1.0003, 0.2863], ["O", "4a", 0.2352, 0.5005, 0.7766]], "relaxed_in": "r²SCAN", "starting_structure": "a measured one from the Crystallography Open Database"}, "values": {"gap_slope_with_pressure_meV_per_GPa": null, "gap_slope_with_log_volume_eV": null, "least_direct_gap_slope_with_log_volume_eV": null, "hydrostatic_bulk_modulus_GPa": null}, "ground_state": {"method": "r²SCAN", "program": "dft", "energy_above_hull_meV_per_atom": 0, "band_gap_eV": 2.57, "band_gap_with_spin_orbit_eV": 2.54, "magnetic_order": "none"}, "notes_on_the_results": {"notes": ["Under pressure the structure rearranges, with atoms moving by up to 0.20 Å, so the numbers that follow may be far off, and don't count as results. With 2% less and more volume (steps of 0.02 in ln V), and the shape and atoms relaxed, the pressure changes by +1.10 and −0.92 GPa, which is a bulk modulus of 50.5 GPa. Each 1% of volume changes a by 0.29%, b by 0.30% and c by 0.41%. The r²SCAN gap changes by −36 meV when squeezed and by +43 meV when stretched, so dE/d ln V is 1.98 eV and dE/dP is −39.3 meV per GPa. The least direct gap changes by −37 meV when squeezed and by +44 meV when stretched, so its dE/d ln V is 2.01 eV and its dE/dP is −39.9 meV per GPa.", "Its elastic constants didn't settle whether the structure is mechanically stable, and these results are for it with its symmetry kept.", "The remaining notes are on the crystal's structure and ground state.", "Without spin–orbit coupling, a wide gap in r²SCAN of an oxide of Bi is typically within about 10% of the measured edge of absorption."]}, "run_times": {"this_property": ["r²SCAN relaxation in a fixed cell, 8 runs (36 atoms, 100 k-points): from 84 s (4 steps) to 3.3 min (9 steps) on 16 vCPUs (AMD EPYC), summing to 20 min.", "r²SCAN single point with band energies, 3 runs (36 atoms, 18 k-points, bands at 33 k-points): 27 to 31 s each on 16 vCPUs (AMD EPYC), summing to 88 s.", "Together these used 5.8 vCPU-hours."]}}